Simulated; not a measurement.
{"material": "amorphous Zn₇₃Sn₂₂In₅ oxide", "nominal_atomic_percent": {"In": 2.23, "O": 55.46, "Sn": 9.8, "Zn": 32.52}, "how_its_cells_were_made": "The learned potential PET-MAD-S 1.6 cooled 6 melts of about 101 atoms (starting temperature 3300 to 3500 K) at 75 to 230 K/ps, with its pressure corrected to DFT's, to 45% of their starting temperature, and then to 300 K in a few ps. VASP, in r²SCAN+rVV10 without spin, then relaxed each glass's atoms and volume at 0 K. Springs kept the hot anions from pairing. So fast a quench leaves more disorder than a real glass has, and the composition may really crystallise or unmix.", "cell": "Number 3 of 6. One cell's values scatter about the glass's.", "atoms_in_the_cell": {"In": 2, "O": 55, "Sn": 10, "Zn": 32}, "structure": {"method": "A learned potential's quench, last relaxed in r²SCAN+rVV10 by our DFT code.", "cubic_cell_side_angstrom": 10.736, "positions_angstrom": {"In": [[7.53, 10.26, 2.16], [8.49, 7.31, 1.23]], "O": [[6.56, 7.54, 0.2], [7.33, 7.54, 8.32], [3.82, 2.6, 7.71], [2.94, 1.8, 1.69], [10.3, 4.12, 5.68], [8.45, 4.8, 7.58], [2.43, 6.86, 2.69], [1.43, 9.18, 4.98], [4.68, 6.21, 4.25], [5.23, 5.07, 7.24], [3.08, 3.83, 9.9], [7.84, 6.24, 2.84], [5.82, 8.17, 5.92], [2.24, 9.75, 7.62], [10.55, 10.72, 9.14], [6.64, 2.25, 6.63], [8.41, 7.1, 5.26], [2.51, 4.14, 2.73], [6.86, 0.47, 3.87], [4.61, 0.03, 5.82], [0.93, 9.84, 1.33], [9.66, 9.29, 6.31], [1.13, 5.31, 0.71], [7.01, 5.02, 4.91], [4.14, 6.38, 0.88], [8.14, 3.01, 3.83], [10.73, 7.04, 7.36], [9.37, 6.23, 10.36], [3.54, 8.87, 0.51], [9.17, 8.96, 2.78], [6.3, 4.83, 9.78], [7.49, 10.45, 8.15], [1.41, 7.94, 9.87], [0.24, 2.64, 0.6], [6.11, 8.59, 3.05], [3.53, 10.01, 3.06], [10.6, 1.44, 3.44], [8.89, 2.35, 9.0], [8.44, 3.58, 0.87], [4.03, 7.15, 8.72], [0.94, 2.24, 7.65], [8.81, 9.01, 10.72], [5.12, 9.68, 8.83], [9.44, 1.61, 6.31], [2.22, 1.62, 5.15], [0.4, 4.51, 8.74], [4.57, 3.22, 4.61], [2.94, 0.28, 9.98], [2.36, 5.0, 6.51], [8.99, 0.82, 1.36], [6.2, 10.22, 0.52], [10.18, 4.42, 2.83], [5.92, 2.17, 9.88], [5.45, 4.04, 2.03], [10.73, 6.52, 4.33]], "Sn": [[2.04, 3.46, 0.81], [9.43, 2.61, 2.3], [2.21, 3.73, 8.05], [6.58, 7.06, 4.38], [4.08, 5.4, 2.56], [3.22, 8.9, 9.18], [2.74, 10.59, 1.29], [7.05, 9.1, 9.67], [9.01, 5.18, 4.32], [9.82, 3.33, 7.54]], "Zn": [[8.81, 7.64, 7.08], [6.29, 3.54, 3.69], [4.69, 1.96, 6.12], [2.66, 10.55, 5.63], [5.47, 6.98, 7.39], [7.84, 1.54, 5.16], [6.58, 3.55, 0.5], [1.56, 0.66, 8.55], [5.17, 8.33, 1.37], [5.17, 6.3, 10.04], [9.84, 8.36, 4.53], [5.9, 9.86, 6.95], [7.16, 1.71, 8.45], [9.38, 0.04, 7.5], [6.86, 4.2, 6.68], [5.02, 3.66, 8.84], [10.03, 4.46, 0.12], [4.11, 4.84, 5.68], [0.94, 5.61, 2.83], [4.93, 0.6, 10.0], [3.04, 2.38, 3.64], [2.26, 7.03, 0.68], [9.74, 1.31, 10.35], [7.88, 5.75, 9.16], [0.78, 8.72, 6.78], [5.24, 10.14, 4.08], [10.41, 10.5, 2.59], [0.35, 1.97, 5.24], [0.28, 6.45, 9.17], [10.72, 9.25, 10.4], [2.44, 8.43, 3.64], [0.69, 5.79, 6.02]]}}, "density": {"method": "The volume that VASP's r²SCAN+rVV10 gave after the learned potential's quench.", "known_error": "It was 4% from the measured density (root mean square) in 45 oxide glasses and dense films.", "g_per_cm3": 5.89}, "thermal_conductivity": {"method": "Calculated by the harmonic theory of Allen and Feldman, in r²SCAN+rVV10 without spin, by our plane-wave PAW DFT code. That relaxed the cell's atoms again at its volume, to 0.003 eV/Å, and found its force constants by perturbation theory, at 500 eV and Γ. They were interpolated to 4×4×4 wavevectors, with the long-ranged forces of the Born charges. A mode's diffusivity sums its couplings to the others by the heat flux, and we gave that sum's delta function a Gaussian's standard deviation of 0.97 meV, which is four spacings of the lower half of the modes. The modes have Bose–Einstein statistics, and the structure is frozen at every temperature. Anharmonicity, the long free paths of sound waves, any electrons' heat and a film's interfaces are left out.", "known_error": "It usually reads low, and it failed its check on films. For about 55 bulk oxide glasses at room temperature, it gave a median 0.8 of the measured value, and 0.65 to 1.1 for eight in ten. About a quarter of those were measured as diffusivities, which we multiplied by our own heat capacities. For 19 oxide and nitride films the median was 0.8 too, but that range was 0.5 to 1.6, and it predicted the changes between one laboratory's films no better than assuming none. In–Zn and In–Ga–Zn oxides read 0.45 to 0.75, and no oxide of Hf or Zr could be checked. Other temperatures are nearly unchecked, and the cold values can be much lower still, as Si₃N₄'s was at 100 K.", "at_300_k_w_per_m_k": 0.77, "along_x_y_and_z_at_300_k_w_per_m_k": [0.776, 0.735, 0.798], "by_temperature_w_per_m_k": {"100 K": 0.453, "150 K": 0.582, "200 K": 0.67, "250 K": 0.729, "300 K": 0.77, "400 K": 0.819, "500 K": 0.845, "600 K": 0.86}}, "dielectric_response": {"method": "Perturbation theory in r²SCAN+rVV10 by our DFT code, on a shifted 2×2×2 mesh, with the ions' part from the harmonic modes at Γ. One soft mode can dominate that part in a cell.", "known_error": "These weren't themselves checked against measurements. In 356 oxide cells both constants were a median 2% above those of a method in VASP, whose static constant erred by about 25% against measured oxides. That one was 1.6 to 1.8 times too high for five of nine films with much La or Zr, and only 0.4 to 0.6 of the four highest measured constants, those of Nb₂O₅, SrTa₂O₆, LaLuO₃ and a bismuth borate.", "electronic_dielectric_constant": 4.32, "static_dielectric_constant": 13.3, "mean_born_charges_e": {"In": 3.16, "O": -2.05, "Sn": 3.86, "Zn": 2.13}}, "notes_on_the_results": {"remarks": ["3 of the 6 melts showed Bragg peaks at first, and ended amorphous only when cooled again, faster."]}, "run_times": ["r²SCAN+rVV10 relaxation, perturbation theory with a field and Allen–Feldman sums in our DFT code (99 atoms): 629 s on 16 vCPUs (AMD EPYC)."]}